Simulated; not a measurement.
{"formula": "Cu2CdSiTe2S2", "space_group": "C2", "property": "lattice thermal conductivity", "of": {"temperature_K": 600}, "method": {"name": "the phonons' Boltzmann equation with three-phonon, four-phonon and isotope scattering, and wave-like tunnelling between branches, on forces from r²SCAN", "program": "The DFT code, phono3py 4.13 and FourPhonon 1.3, with our own scripts for the force constants", "known_error": "In our tests near 300 K, some in PBEsol, crystals that were too anharmonic for this method or had imaginary modes came out at 0.3 to 4 times the measured value."}, "notes": ["Te and S are ordered here on sites with like surroundings, over which a real sample may mix them at random. The conductivity is the ordered model's. Scattering by disorder is left out, so the disordered alloy's may be several times lower, above all where it mixes unlike masses.", "Wavevectors q are in the reciprocal axes of the conventional cell.", "The values leave out spin–orbit coupling.", "The remaining notes are on the crystal's structure and ground state.", "r²SCAN puts Cu's and Ag's filled d levels too high, so such a compound's gap is typically 0.6 to 1.1 eV too narrow, and can close."], "caution": "Some of these results are doubtful; see the notes after them.", "structure": {"cell": {"a": 12.281, "b": 5.805, "c": 5.792, "beta": 115.89}, "sites": [["Cu", "4c", 0.25, 0, 0.3014], ["Cd", "2a", 0, 0.4802, 0], ["Si", "2b", 0, 0.0436, 0.5], ["Te", "4c", 0.1387, 0.7884, 0.8628], ["S", "4c", 0.126, 0.2372, 0.4034]], "relaxed_in": "r²SCAN", "starting_structure": "a calculated one from the Open Quantum Materials Database"}, "values": {"conductivity_W_per_m_K": null}, "ground_state": {"method": "r²SCAN", "program": "dft", "energy_above_hull_meV_per_atom": 58, "magnetic_order": "none"}, "notes_on_the_results": {"notes": ["The conductivity isn't settled, since in displacements as large as thermal motion's at 600 K the cubic forces are 30.0% of the harmonic ones, and we trust force constants of the lattice at rest only up to 30%. Its phonons' widths are on average 7.2% of their frequencies. The fitted force constants give no imaginary phonon.", "The solution itself came to 1.71 W/(m K), as a mean over directions. That and the figures below may be far off, and count as no values. In our tests, crystals that were too anharmonic mostly came out at 0.4 to 0.9 times their measured conductivities, but CuI at 4 times. The force constants were fitted to the forces in 178 randomly displaced supercells, with Born charges found by perturbation theory with r²SCAN.", "By direction, the solution came to 1.65 W/(m K) along a, 1.77 along b and 1.76 along c, and its principal values are 1.59, 1.76 and 1.77. The lowest lies 9° from the normal to b and c.", "The heat capacity is 1.75 MJ/(m³ K). In displacements as large as classical thermal motion's, the cubic forces are 30% of the harmonic ones. The strongest bonds set that figure, which says little of a loosely held atom. Over all the modes, most of which carry little heat, the phonons' widths are on average 7.2% of their frequencies, and would be 3.9% without four-phonon scattering. Four-phonon collisions make 23% of the scattering of those that carry the heat.", "Half of the heat is carried by phonons below 27 cm⁻¹, and nine tenths below 49, in a spectrum that reaches 480 and whose widest gap runs from 281 to 359. Half is carried by free paths of over 63 nm, in modes that hold 0.27% of the heat capacity. Half is carried by phonons that are faster than 2.3 km/s, and half by those that live longer than 23 ps. These medians follow whichever modes still carry the heat, so more scattering can raise them.", "By frequency, 29% of the heat is carried below 20 cm⁻¹, and from there, in steps of 10 cm⁻¹, the shares are 29, 20, 13, 3 and 2%, with 4% above 70. By branch, counted from the lowest at each wavevector, the first 6 carry 36, 35, 22, 1, 1 and 1%, and the other 18 together 4%.", "These are the 8 modes with the largest shares of the heat on this mesh of 1,210 wavevectors, each with its number of equivalent wavevectors, its frequency, speed and lifetime, and their joint share: branch 1 at q = (0, 0, 1/11), ×2, 12 cm⁻¹, 2.5 km/s, 140 ps, 3.7%; branch 3 at q = (0, 1/11, 0), ×2, 22 cm⁻¹, 4.0 km/s, 50 ps, 3.3%; branch 2 at q = (0, 1/11, 0), ×2, 14 cm⁻¹, 2.6 km/s, 110 ps, 3.0%; branch 2 at q = (0, 1/11, 1/11), ×4, 18 cm⁻¹, 2.7 km/s, 54 ps, 2.8%; branch 3 at q = (1/5, 0, 0), ×2, 23 cm⁻¹, 3.8 km/s, 44 ps, 2.7%; branch 3 at q = (1/5, 0, −1/11), ×2, 28 cm⁻¹, 4.2 km/s, 32 ps, 2.5%; branch 3 at q = (0, 0, 1/11), ×2, 25 cm⁻¹, 4.1 km/s, 33 ps, 2.4%; branch 2 at q = (1/5, 0, 0), ×2, 16 cm⁻¹, 2.5 km/s, 87 ps, 2.4%. The modes nearest Γ also stand for the longer waves that the mesh misses, so their shares, and those of the lowest frequencies, depend on the mesh. The four-phonon rates are sampled at random, so the lifetime and share of a mode that is scattered mostly that way can be far off.", "It would be 31% higher without four-phonon scattering, the same with one isotope of each element, and the same by relaxation times, which treat every collision as resisting the flow. Tunnelling between modes gives 7% of it, or 0.12 W/(m K), which is left out of the shares of the heat above. Our own correction for the longest sound waves, which phono3py's mesh samples poorly, gives 17% of the conductivity. In grains of 100 nm, whose walls scatter every phonon, it is 1.04 W/(m K), or 61% as much. Of the heat in those grains, tunnelling aside, half is carried below 35 cm⁻¹ and nine tenths below 61, and the lowest three branches carry 88%. With the bulk crystal's tunnelling, the conductivity within such a grain is 0.98 W/(m K) along a, 1.09 along b and 1.07 along c. Tunnelling isn't calculated again for the mean values without four-phonon scattering, with one isotope of each element and in grains, but is held at 0.12 W/(m K).", "By the fitted force constants, the lowest optical mode at Γ is 53 cm⁻¹, with 36% of its kinetic energy on Cd, 33% on Te and 26% on Cu; and the lowest mode of the waves that double the cell, at q = (1, 0, 1/2), is 44 cm⁻¹, with 53% of its kinetic energy on Cd and 33% on Te.", "At 600 K its phonons are strongly damped. Heat then also shifts their frequencies, which is left out, and can change the value by a third or more.", "A separate calculation of its harmonic spectrum, by frozen waves, found no imaginary mode at its own wavevectors."]}, "run_times": {"this_property": ["Drawing of randomly displaced supercells: 2 s on 4 vCPUs (AMD EPYC).", "r²SCAN single point, 100 runs: from 10 s (32 atoms, 12 k-points) to 23 s (40 atoms, 12 k-points) on 16 vCPUs (AMD EPYC), summing to 25 min.", "r²SCAN single point, 82 runs: from 17 s (24 atoms, 9 k-points) to 54 s (24 atoms, 18 k-points) on 4 vCPUs (AMD EPYC), summing to 42 min.", "r²SCAN DFPT permittivity and Born charges with their ground state (8 atoms, 135 k-points, 476-point k-mesh for the density and further k-points of its own for the field's response): 1.8 min on 16 vCPUs (AMD EPYC).", "phono3py and FourPhonon, phonon Boltzmann transport with three-phonon scattering and randomly sampled four-phonon processes, after a fit of force constants to given forces (8 atoms, 1,210 three-phonon q-points): 5.4 min on 16 vCPUs (Intel Xeon).", "Together these used 11 vCPU-hours."]}}